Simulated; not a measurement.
{"formula": "NbPt2Cu", "space_group": "P4/mmm", "property": "electric field gradients and quadrupole couplings", "method": {"name": "r²SCAN", "program": "dft", "known_error": "These runs use's own PAW data, which differ from the ground state's."}, "notes": ["The gradients are for atoms at rest. Vzz is the tensor's principal value of largest size. A coupling is the size of eQVzz/h, for the isotope's tabulated quadrupole moment Q (Stone, IAEA, INDC(NDS)-0833, 2021).", "Spin–orbit coupling is left out, which can move the gradients at and beside Pt. In our tests it moved some heavy elements' by next to nothing, and Bi's in Bi₂Se₃ by over half.", "We haven't compared a gradient at Pt with measurement, so the known error doesn't cover it."], "caution": "Some of these results are doubtful; see the notes after them.", "structure": {"cell": {"a": 2.84, "c": 7.355}, "sites": [["Nb", "1a", 0, 0, 0], ["Pt", "2h", 0.5, 0.5, 0.2631], ["Cu", "1b", 0, 0, 0.5]], "relaxed_in": "r²SCAN", "starting_structure": "a calculated one from the Alexandria database"}, "values": {"sites": {"Nb": {"Vzz_1e21_V_per_m2": -1.07, "asymmetry": 0.0, "isotope": "93Nb", "quadrupole_coupling_size_MHz": 8.31, "highest_NQR_line_MHz": 1.39}, "Pt": {"Vzz_1e21_V_per_m2": 4.61, "asymmetry": 0.0, "Vzz_axis": "along c"}, "Cu": {"Vzz_1e21_V_per_m2": 0.6, "asymmetry": 0.0, "isotope": "63Cu", "quadrupole_coupling_size_MHz": 3.19, "highest_NQR_line_MHz": 1.6}}}, "ground_state": {"method": "r²SCAN", "program": "dft", "energy_above_hull_meV_per_atom": 98, "magnetic_order": "none"}, "notes_on_the_results": {"notes": ["By Löwdin's projections in the DFT code, Pt's d orbitals hold 8.96 electrons, and dxy + dx²−y² − (dxz + dyz)/2 − dz² is +0.02, with z along the axis of Vzz. These counts move charge from anions to cations, so they compare only between sites with like neighbours, and to about 0.03 electron. A positive imbalance makes Vzz more positive, but uneven p orbitals, which aren't counted, often outweigh it.", "The gradient at Pt is what is left of large parts that cancel.", "At Nb and Cu, a coarser mesh of k-points may change the gradient by up to a quarter, or by 0.04 × 10²¹ V/m² where it is small.", "The remaining notes are on the crystal's structure and ground state.", "The crystal lies 98 meV per atom above another structure of this formula, one from OQMD in space group Pmmn."]}, "run_times": {"this_property": ["r²SCAN single point with electric field gradients (4 atoms, 16,820 k-points): 1.9 min on 4 vCPUs (Intel Xeon).", "r²SCAN single point with electric field gradients on a coarser k-mesh as a check (4 atoms, 6,400 k-points): 67 s on 4 vCPUs (Intel Xeon).", "r²SCAN single point (4 atoms, 3,468 k-points): 30 s on 4 vCPUs (Intel Xeon).", "Together these used 14 vCPU-minutes."]}}